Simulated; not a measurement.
{"formula": "Bi4Si3O12", "space_group": "I-43d", "property": "surface energy and band edges", "of": {"face": "(1 0 0)", "termination": "half a plane of Bi, with O (out of SiO4) at 0.50 Å, half a plane of O at 1.10 Å, half a plane of Si at 1.71 Å, 2 O at 2.10 Å, half a plane of O at 2.33 Å, 2 Bi at 2.58 Å, SiO3 (out of SiO4) at 3.02 Å, half a plane of Bi at 3.43 Å and 2 O at 3.67 Å beneath it as cut"}, "method": {"name": "r²SCAN on a slab", "program": "dft"}, "notes": ["The cut isn't flat, but goes round some atoms.", "The cut breaks 18.8 Bi–O (2.18 to 2.60 Å) bonds per nm², for the two new faces together.", "The slab is bare and stoichiometric. A learned potential (PET-OMat) chose its cut and starting positions, from which r²SCAN relaxed it, with its middle held.", "The values leave out spin–orbit coupling.", "The remaining notes are on the crystal's structure and ground state.", "With spin–orbit coupling a gap in r²SCAN is usually too narrow, so it needn't be nearer the real one than the gap without."], "caution": "Some of these results are doubtful; see the notes after them.", "values": {"surface_energy_J_per_m2": null, "ionisation_energy_eV": null, "electron_affinity_eV": null}, "structure": {"cell": {"a": 10.311}, "sites": [["Bi", "16c", 0.0839, 0.0839, 0.0839], ["Si", "12a", 0.375, 0, 0.25], ["O", "48e", 0.038, 0.1179, 0.6903]], "relaxed_in": "r²SCAN", "starting_structure": "a measured one from the Crystallography Open Database", "slab": {"atoms": 76, "thickness_A": 10.3, "surface_cell": {"a": 10.31, "b": 10.31, "gamma": 90.0}}}, "ground_state": {"method": "r²SCAN", "program": "dft", "energy_above_hull_meV_per_atom": 0, "magnetic_order": "none"}, "notes_on_the_results": {"notes": ["More than 3.5 Å below the face, neighbouring atoms move 0.6 Å against each other as the slab relaxes, so it may no longer be a piece of this crystal. So its figures are unreliable, and none is given as a value.", "The remaining notes are on the crystal's structure and ground state.", "The ground state's band edges weren't searched for again with spin–orbit coupling, so its gap with that may be too wide.", "Without spin–orbit coupling, a wide gap in r²SCAN of an oxide of Bi is typically within about 10% of the measured edge of absorption."], "on_the_method": {"known_error": "None applies, since it gives no value."}}, "run_times": {"this_property": ["The learned potential PET-OMat, first guess at the structure, which DFT may not use (38 atoms): 9 s on 4 vCPUs (Intel Xeon).", "The learned potential PET-OMat, screening and relaxations of candidate slabs, 6 runs: from 10 s (at most 128 atoms) to 11 min (at most 200 atoms, 5 faces) on 16 vCPUs (Intel Xeon), summing to 27 min.", "r²SCAN relaxation in a fixed cell, 4 runs (cell with vacuum): from 3.7 min (76 atoms, 4 k-points, 10 steps) to 75 min (152 atoms, 2 k-points, 26 steps) on 16 vCPUs, summing to 1.8 h.", "r²SCAN relaxation in a fixed cell (228 atoms, 6 k-points, cell with vacuum, 37 steps): 5.9 h on 32 vCPUs (AMD EPYC).", "r²SCAN single point, 10 runs: from 28 s (76 atoms, 4 k-points, cell with vacuum) to 60 min (228 atoms, 6 k-points, cell with vacuum) on 16 vCPUs, summing to 2.9 h.", "r²SCAN single point, 5 runs (38 atoms): from 23 s (20 k-points) to 1.7 min (36 k-points) on 4 vCPUs, summing to 5.0 min.", "r²SCAN single point, 4 runs (cell with vacuum): from 51 min (228 atoms, 24 k-points) to 2.0 h (228 atoms, 4 k-points) on 32 vCPUs, summing to 5.7 h.", "r²SCAN single point with band energies (114 atoms, 9 k-points, bands at 20 k-points, cell with vacuum): 13 min on 16 vCPUs (AMD EPYC).", "r²SCAN single point with band energies (38 atoms, 3×3×3 k-mesh, bands at 1 k-point): 24 s on 4 vCPUs (Intel Xeon).", "r²SCAN single point with band energies (228 atoms, 6 k-points, bands at 14 k-points, cell with vacuum): 48 min on 32 vCPUs (AMD EPYC).", "HSE06 single point with band energies (38 atoms, 3×3×3 k-mesh, bands at 3 k-points): 2.5 min on 16 vCPUs (AMD EPYC).", "HSE06 single point (76 atoms, 4 k-points, cell with vacuum): 41 min on 16 vCPUs (AMD EPYC).", "r²SCAN single point, with its SCF unconverged (228 atoms, 4 k-points, cell with vacuum): 84 min on 16 vCPUs (AMD EPYC).", "Together these used 517 vCPU-hours.", "These runs were for 5 cuts of its faces together."]}}